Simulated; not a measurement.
{"formula": "LaBS3", "space_group": "Pna2_1", "property": "Seebeck coefficient against doping and temperature", "of": {"carriers": "holes"}, "method": {"name": "Boltzmann equation at a constant relaxation time, on r²SCAN's bands with spin–orbit coupling", "program": "The DFT code and BoltzTraP2 26.3.1", "known_error": "In our only tests with gaps over 1 eV in r²SCAN, on three oxides and TiCoSb, whose gaps reach 2.2 eV, it fell short of all 14 measured coefficients, typically by a third. Our checks add no k-points between the lines that a note describes, so a value can occasionally be off by several times what they show, above all where many bands cross near an edge, as in a supercell."}, "notes": ["Each mass is that of one parabolic band with as many holes and the same conductivity or Seebeck coefficient.", "The values without an axis are for grains of all orientations side by side.", "While one sign of carrier conducts, the coefficient depends on how the relaxation time changes with energy, and not on its length. The second set of values has scattering in proportion to the density of states, which in doped crystals missed measurements by more, nearly always falling short, and sometimes had the wrong sign.", "Doping only moves the Fermi level in the static crystal's bands, which is crude at 10²¹ per cm³. Phonon drag and polarons are left out, and whether the crystal can be so doped or so heated isn't calculated.", "The remaining notes are on the crystal's structure and ground state.", "The gap in r²SCAN is typically 20 to 30% too narrow, by our tests."], "caution": "Some of these results are doubtful; see the notes after them.", "structure": {"cell": {"a": 7.805, "b": 6.04, "c": 9.033}, "sites": [["La", "4a", 0.1138, 0.0738, 0], ["B", "4a", 0.1479, 0.5939, 0.1719], ["S", "4a", 0.0052, 0.5896, 0.0149], ["S", "4a", 0.1719, 0.8347, 0.2917], ["S", "4a", 0.2034, 0.8659, 0.7037]], "relaxed_in": "r²SCAN", "starting_structure": "a guess, made by putting other elements into another crystal's structure, and relaxing or resizing it with learned potentials"}, "values": {"net_doping_per_cm3": [1e+18, 1e+19, 1e+20, 1e+21], "seebeck_coefficient_microvolt_per_K": {"300 K": [729, 531, 335, 150], "600 K": [793, 595, 396, 199], "900 K": [820, 622, 424, 224]}, "seebeck_coefficient_with_scattering_by_density_of_states_microvolt_per_K": {"300 K": [637, 440, 252, 128], "600 K": [772, 574, 378, 196], "900 K": [813, 615, 417, 221]}, "seebeck_coefficient_by_axis_microvolt_per_K": {"a": {"300 K": [722, 524, 326, 132], "600 K": [781, 583, 385, 188], "900 K": [818, 620, 422, 225]}, "b": {"300 K": [707, 509, 315, 144], "600 K": [791, 593, 395, 202], "900 K": [833, 634, 436, 240]}, "c": {"300 K": [743, 545, 348, 160], "600 K": [798, 600, 401, 202], "900 K": [816, 618, 419, 218]}}, "conductivity_over_relaxation_time_1e18_per_ohm_m_s": {"300 K": [0.0078, 0.078, 0.76, 6.6], "600 K": [0.0059, 0.059, 0.59, 5.5], "900 K": [0.0051, 0.051, 0.5, 4.8]}, "conductivity_over_relaxation_time_by_axis_1e18_per_ohm_m_s": {"a": {"300 K": [0.0054, 0.054, 0.53, 4.5], "600 K": [0.0037, 0.037, 0.37, 3.3], "900 K": [0.0031, 0.031, 0.31, 2.9]}, "b": {"300 K": [0.0056, 0.056, 0.54, 4.2], "600 K": [0.0039, 0.039, 0.38, 3.5], "900 K": [0.0034, 0.034, 0.34, 3.3]}, "c": {"300 K": [0.012, 0.12, 1.2, 11], "600 K": [0.01, 0.1, 1.0, 9.6], "900 K": [0.0087, 0.087, 0.87, 8.3]}}, "fermi_level_below_the_valence_band_top_eV": {"300 K": [-0.15, -0.09, -0.03, 0.04], "600 K": [-0.36, -0.24, -0.12, 0.01], "900 K": [-0.59, -0.41, -0.23, -0.04]}, "conductivity_mass_in_electron_masses": {"300 K": [3.6, 3.6, 3.7, 4.3], "600 K": [4.8, 4.8, 4.8, 5.1], "900 K": [5.6, 5.6, 5.6, 5.8]}, "seebeck_mass_in_electron_masses": {"300 K": [6.2, 6.2, 6.3, 6.1], "600 K": [5.1, 5.1, 5.1, 4.8], "900 K": [4.2, 4.2, 4.2, 3.9]}, "highest_power_factor_over_relaxation_time_1e10_W_per_m_K2_s": {"300 K": 15, "600 K": 22, "900 K": 24}, "doping_at_that_power_factor_per_cm3": {"300 K": 7e+20, "600 K": 1e+21, "900 K": 1e+21}, "seebeck_coefficient_at_that_power_factor_microvolt_per_K": {"300 K": 174, "600 K": 199, "900 K": 224}, "gap_of_these_bands_eV": 2.76}, "ground_state": {"method": "r²SCAN", "program": "dft", "energy_above_hull_meV_per_atom": 0, "magnetic_order": "none"}, "notes_on_the_results": {"notes": ["The bands have a gap of 2.76 eV, against a gap of 2.78 eV without spin–orbit coupling. r²SCAN puts empty f bands too low and filled ones too high, so these results would be unreliable if the narrow f bands of La lay near a band edge, which this calculation doesn't tell.", "Within 0.3 eV of their top, the valence bands have maxima at Γ (one valley), at the zone-boundary point k = (0, 0.5, 0.5) (one valley, shared by 2 bands, 0.02 eV lower), at the zone-boundary point k = (0.5, 0, 0.5) (one valley, shared by 2 bands, 0.16 eV lower) and at Γ (one valley, in one spin–orbit branch, 0.25 eV lower). Here k is in the reciprocal axes of the conventional cell. Valleys with a barrier of under 15 meV between them count as one. Where the coupling parts the spins, a valley that is named for a point may lie beside it. Where two bands cross, the interpolation can make the crossing look like a valley.", "The sums count the calculated bands' states within 1.2 eV of the band edges, with BoltzTraP2's limit on the Fermi function's argument (fd._FD_XMAX) set to 60. For the second set, our script finds the mean squared velocity at each energy in bins of 0.005 meV, on up to eight randomly shifted k-meshes.", "BoltzTraP2 interpolated the bands from 667 k-points that symmetry leaves distinct, and misses further points near the edges by about 1 meV. The crystal's lattice planes lie up to 9.0 Å apart, so each k-point near a band edge was put on a line of 12 across the zone, at right angles to those planes. As a check, the sums were repeated with lines of half as many, and with a Fourier series that is smoother from one line to the next, each time with other random shifts. That changes the given tables of Seebeck coefficients and conductivities by 4% or less, with a coefficient's size taken as at least 86 μV/K and at most 500.", "The highest power factor is sought among the dopings of 10¹⁷ to 10²¹ per cm³ that give the coefficient the carriers' own sign, and leave the Fermi level within 0.5 eV of the gap. At 600 and 900 K it is still rising at one of those limits."]}, "run_times": {"this_property": ["r²SCAN+SOC single point with band energies, 3 runs (20 atoms, 24 k-points): from 32 s (bands at 26 k-points) to 2.2 min (bands at 149 k-points) on 16 vCPUs (AMD EPYC), summing to 4.0 min.", "r²SCAN+SOC single point with band energies, 2 runs (20 atoms, 24 k-points, bands at 225 k-points): 3.8 to 11 min each on 16 vCPUs (Intel Xeon).", "BoltzTraP2, band interpolation and Boltzmann transport, 3 runs (20 atoms, 64 bands): from 49 s to 57 s (both of those: 667 irreducible k-points) on 4 vCPUs (Intel Xeon), summing to 2.7 min.", "BoltzTraP2, band interpolation and search for valleys (20 atoms, 64 bands, 223 irreducible k-points): 3 s on 4 vCPUs (AMD EPYC).", "Together these used 5.1 vCPU-hours."]}}